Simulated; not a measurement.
{"formula": "PbZrO3", "space_group": "Pbam", "property": "large polarons", "method": {"name": "r²SCAN, by Fröhlich's model and Feynman's solution of it, from the band masses, the Born charges and the vibrations at Γ", "program": "dft", "known_error": "In our tests on six simple semiconductors and halides, the electrons' coupling lay within 20% of the value that follows from measurements in five (listed by Devreese, arXiv:cond-mat/0004497) and was half of it in CuCl (whose measured phonon we took from memory), and holes, edges of d or f bands and compounds of Pb, Bi or Po weren't tested."}, "notes": ["Spin–orbit coupling is left out. Where the edge is made of the p, d or f levels of Pb, it can change a mass severalfold, and the other values change with the mass.", "Masses are in electron masses, at the polar phonons' energy from each band edge, and α is the Fröhlich coupling. The model leaves out short-range forces, which can trap a carrier whatever its α.", "The remaining notes are on the crystal's structure and ground state.", "The gap in r²SCAN is typically 20 to 30% too narrow, by our tests.", "With spin–orbit coupling a gap in r²SCAN is usually too narrow, so it needn't be nearer the real one than the gap without."], "caution": "The crystal's structure or ground state is in some doubt; see the notes after the results.", "values": {"electron_frohlich_coupling": 1.67, "electron_polaron_binding_meV": 100, "electron_polaron_mass_m_e": 0.54, "hole_frohlich_coupling": null, "hole_polaron_binding_meV": null, "hole_polaron_mass_m_e": null, "mean_longitudinal_polar_phonon_meV": 58}, "structure": {"cell": {"a": 5.915, "b": 11.827, "c": 8.219}, "sites": [["Pb", "4g", 0.2032, 0.1298, 0], ["Pb", "4h", 0.1942, 0.1237, 0.5], ["Zr", "8i", 0.2398, 0.376, 0.2504], ["O", "4e", 0, 0, 0.2966], ["O", "4f", 0, 0.5, 0.2691], ["O", "4g", 0.1987, 0.9036, 0], ["O", "4h", 0.2235, 0.8446, 0.5], ["O", "8i", 0.0326, 0.2383, 0.2201]], "relaxed_in": "r²SCAN", "starting_structure": "a measured one from the Crystallography Open Database"}, "ground_state": {"method": "r²SCAN", "program": "dft", "energy_above_hull_meV_per_atom": 34, "magnetic_order": "none"}, "notes_on_the_results": {"notes": ["ε∞ is 5.65 and ε₀ is 99.7, and 1/ε∞ − 1/ε₀, as a mean over directions, is 0.166. The longitudinal polar modes that screen most lie between 31 and 82 meV.", "Electrons, at Γ: the conductivity mass is 0.39, and α uses ⟨√m⟩² = 0.40. Summed over the polar modes, α is 1.67, and with a mean phonon of 58 meV the length √(ħ/2mω) is 12.7 Å. The polaron is bound by 99.9 meV, and its mass is 0.54.", "Holes, at Γ: the conductivity mass is 0.76, and α uses ⟨√m⟩² = 0.84. Summed over the polar modes, α is 2.41, and with a mean phonon of 58 meV the length √(ħ/2mω) is 8.8 Å. The polaron is bound by 146 meV, and its mass is 1.3. With the band's anisotropy, the coupling is taken to add to the polaron's mass as α = 2.78 would in a round band. By direction and band, the masses run from about 0.43 to 2.1 or more, so one mass stands for them only roughly. None of these numbers for the holes counts as a value, since in r²SCAN another valley, or a flat stretch of the band, lies within 0.05 eV of their edge, and the model leaves that out.", "The remaining notes are on the crystal's structure and ground state.", "The ground state's band edges weren't searched for again with spin–orbit coupling, so its gap with that may be too wide."]}, "run_times": {"this_property": ["r²SCAN DFPT Γ-point phonons, permittivity and Born charges with their ground state (40 atoms, 16 k-points, 256-point k-mesh for the field's response in a reduced basis): 56 min on 16 vCPUs (AMD EPYC).", "r²SCAN single point with band energies, 2 runs (40 atoms, 16 k-points): 9 s (bands at 6 k-points) and 28 s (bands at 56 k-points) on 16 vCPUs (AMD EPYC).", "r²SCAN single point with band energies (40 atoms, 16 k-points, bands at 4 k-points): 23 s on 4 vCPUs (AMD EPYC).", "Together these used 15 vCPU-hours."]}}